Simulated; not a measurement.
{"formula": "PaVO4F", "space_group": "C2/m", "property": "magnetic ordering temperature, exchange couplings and magnons", "method": {"name": "r²SCAN fit to collinear orders' energies, with a classical Monte Carlo", "program": "The DFT code and UppASD 6.0.2", "known_error": "On insulators in our tests, it came within a quarter of the measured ordering temperature for 8 of 17, and was mostly too high."}, "notes": ["The couplings are from the energies of collinear orders, with the relaxed crystal held. 19 runs were made, in cells of up to 28 atoms. The k-meshes have 42 to 84 points.", "The magnons are from linear spin-wave theory without anisotropy.", "The Curie–Weiss temperature is much rougher than an ordering temperature, and can have the wrong sign where couplings compete.", "A coupling's neighbours are the number of such pairs that an atom of its first site has, on average.", "With the same couplings, quantum spins S would have mean-field and Curie–Weiss temperatures (S + 1)/S times as large as these classical ones.", "The values leave out spin–orbit coupling.", "The remaining notes are on the crystal's structure and ground state.", "Few compounds of Pa have been made, so a missing competing phase is likelier than usual.", "r²SCAN can choose the wrong magnetic order, or give one to a crystal that really has none."], "caution": "The crystal's structure or ground state is in some doubt; see the notes after the results.", "structure": {"cell": {"a": 9.545, "b": 6.883, "c": 6.808, "beta": 107.46}, "sites": [["Pa", "4i", 0.2204, 0, 0.1101], ["V", "4i", 0.3536, 0, 0.6996], ["O", "4i", 0.2505, 0, 0.4477], ["O", "4i", 0.4575, 0, 0.236], ["O", "8j", 0.2042, 0.311, 0.1487], ["F", "4i", 0.0176, 0, 0.8309]], "relaxed_in": "r²SCAN", "starting_structure": "a calculated one from the Alexandria database"}, "values": {"neel_temperature_K": 24, "mean_field_temperature_K": 32, "curie_weiss_temperature_K": 0.97, "model_keeps_the_order": true, "magnon_bandwidth_meV": 23, "fastest_magnon_speed_km_per_s": 6.9, "slowest_magnon_speed_km_per_s": 3.3, "mean_spins_with_what_they_induce_μB": {"V": 1.0}, "chief_couplings": [{"pair": "V–V", "distance_Å": 4.21, "neighbours": 1, "spins": "opposed", "J_meV": -0.65}, {"pair": "V–V", "distance_Å": 4.44, "neighbours": 1, "spins": "opposed", "J_meV": -0.83}, {"pair": "V–V", "distance_Å": 4.46, "neighbours": 2, "spins": "opposed", "J_meV": 0.31}, {"pair": "V–V", "distance_Å": 5.88, "neighbours": 4, "spins": "parallel", "J_meV": 0.8}, {"pair": "V–V", "distance_Å": 6.11, "neighbours": 2, "spins": "opposed", "J_meV": -1.6}, {"pair": "V–V", "distance_Å": 6.48, "neighbours": 1, "spins": "opposed", "J_meV": -0.03}, {"pair": "V–V", "distance_Å": 6.81, "neighbours": 2, "spins": "parallel", "J_meV": 0.39}, {"pair": "V–V", "distance_Å": 6.88, "neighbours": 2, "spins": "parallel", "J_meV": 0.14}, {"pair": "V–V", "distance_Å": 7.84, "neighbours": 4, "spins": "parallel", "J_meV": 0.01}, {"pair": "V–V", "distance_Å": 8.07, "neighbours": 2, "spins": "opposed", "J_meV": 0.03}]}, "ground_state": {"method": "r²SCAN", "program": "dft", "energy_above_hull_meV_per_atom": 62, "magnetic_order": "antiferromagnetic"}, "notes_on_the_results": {"notes": ["They are fitted to E = −Σ J e·e over pairs of unit vectors, so a positive J favours parallel spins. There are 10 couplings, out to 8.1 Å, which take in those of longer bonds. The fit misses the energies by 0.02 meV per spin, where those energies span 8.0 meV per spin.", "All of one atom's couplings add up to: V +8.34 meV. In such a sum each counts as positive where it favours this order. In the model, parallel spins lie 4.0 meV per spin above this order, with the structure held.", "In the model this order is stable against every small turn, so no spiral, canting or other order lies lower.", "The remaining notes are on the crystal's structure and ground state.", "Without a U, the gap in r²SCAN of a compound with moments on an open d shell can be several times too narrow."]}, "run_times": {"this_property": ["r²SCAN single point, 2 runs (14 atoms, 84 k-points, spin-polarised): 34 to 52 s each on 4 vCPUs (Intel Xeon).", "r²SCAN single point, 17 runs (28 atoms, spin-polarised): from 18 s (48 k-points) to 70 s (42 k-points) on 16 vCPUs (Intel Xeon), summing to 9.2 min.", "UppASD, classical Heisenberg Monte Carlo temperature scan with the model's ground state and spin waves (2 spins and 21 couplings per cell, supercells of some thousands of spins): 29 s on 16 vCPUs (AMD EPYC).", "Together these used 2.7 vCPU-hours."]}}